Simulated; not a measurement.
{"formula": "Ca2RuSbO6", "space_group": "P2_1/c", "property": "relaxed structure and formation energy", "method": {"name": "r²SCAN", "program": "dft", "known_error": "On oxides and halides in our tests, it missed measured formation enthalpies by 0.07 eV per atom and volumes by 1% on average. Its competing phases and elements may have used any of our builds. Put on one zero, their energies agreed within 0.13 meV per atom in nine of ten, but about one magnetic run in fifty ended in another state."}, "notes": ["A learned potential took the relaxation's first steps, and DFT finished it. No distortion of lower symmetry was looked for, except any that an order of spins or orbitals brings, so the crystal may be unstable against one.", "The values with spin–orbit coupling rest on a further run, with no atom moved and the spins started along c. All the others leave it out.", "The hull is built from a list of measured and predicted phases of these elements, in the same method. Most of those were relaxed by a learned potential and then loosely by DFT, which in a few left the potential's cell as it was.", "In our tests the cohesive energies of 22 transition metals missed by 0.4 eV per atom on average, and a compound carries its elements' errors in proportion.", "A label such as O1 counts that element's sites, in the structure's order.", "The formation energy is relative to fcc Ca, hcp Ru, rhombohedral Sb and O₂ molecules.", "Our list of phases has no other structure of this formula, so none was compared.", "Its gap is called direct or indirect in the zone of the magnetic cell, which is twice as large as the crystal's primitive cell and folds its bands.", "The magnetic orders were compared without spin–orbit coupling, which is strong on Ru, and can change which is lowest.", "r²SCAN can choose the wrong magnetic order, or give one to a crystal that really has none."], "caution": "Some of these results are doubtful; see the notes after them.", "values": {"formation_energy_eV_per_atom": -2.175, "energy_above_hull_meV_per_atom": 62, "cohesive_energy_eV_per_atom": 5.18, "band_gap_eV": 0.71, "gap_is_direct": false, "least_direct_gap_eV": 0.74, "density_g_per_cm3": 5.6, "volume_Å3_per_atom": 11.83, "magnetic_order": "antiferromagnetic", "kind_of_order_is_decided_in_this_method": true, "net_moment_μB_per_formula_unit": 0.0, "formation_energy_with_spin_orbit_eV_per_atom": -2.172, "band_gap_with_spin_orbit_eV": 0.68, "dimensions_of_bonding": 3, "is_polar": false, "nearest_neighbours_Å": {"Sb–O": 1.98, "Ru–O": 2.04, "Ca–O": 2.31}, "neighbours": {"Ca": "8 O at 2.31 to 2.75 Å [1 more O at 3.21 Å]", "Ru": "6 O (2 at 2.04, 2 at 2.07 and 2 at 2.10 Å) [RuO₆ octahedron, angles 86 to 94°]", "Sb": "6 O (2 at 1.98, 2 at 2.00 and 2 at 2.01 Å) [SbO₆ octahedron]", "O1": "1 Sb at 1.98 Å, 1 Ru at 2.10 Å and 3 Ca (1 at 2.33, 1 at 2.58 and 1 at 2.69 Å)", "O2": "1 Sb at 2.01 Å, 1 Ru at 2.07 Å (Sb–O–Ru 148°) and 3 Ca (1 at 2.32, 1 at 2.58 and 1 at 2.75 Å)", "O3": "1 Sb at 2.00 Å, 1 Ru at 2.04 Å (Sb–O–Ru 146°) and 2 Ca at 2.31 and 2.39 Å"}, "shortest_distances_of_other_pairs_Å": {"Ca–Sb": 3.17, "Ca–Ru": 3.17, "Ca–Ca": 3.78, "Ru–Sb": 3.86}, "lowest_mixture_of_other_formulas": [{"formula": "Ca2Sb2O7", "space_group": "Imma", "share_of_atoms": 0.55, "formation_energy_eV_per_atom": -2.36, "structure_is_from": "the Materials Project"}, {"formula": "CaRuO3", "space_group": "Pnma", "share_of_atoms": 0.375, "formation_energy_eV_per_atom": -2.075, "structure_is_from": "the Materials Project"}, {"formula": "CaO", "space_group": "Fm-3m", "share_of_atoms": 0.05, "formation_energy_eV_per_atom": -3.219, "structure_is_from": "the Materials Project"}, {"formula": "Ru", "share_of_atoms": 0.025}], "energy_above_that_mixture_meV_per_atom": 62}, "structure": {"cell": {"a": 5.408, "b": 5.673, "c": 9.338, "beta": 124.3}, "sites": [["Ca", "4e", 0.232, 0.0574, 0.7503], ["Ru", "2a", 0, 0, 0], ["Sb", "2d", 0.5, 0, 0.5], ["O", "4e", 0.152, 0.1901, 0.4503], ["O", "4e", 0.2553, 0.706, 0.4474], ["O", "4e", 0.3544, 0.0382, 0.2516]], "relaxed_in": "r²SCAN", "before_relaxation": {"source": "a calculated one from the Alexandria database", "space_group": "P2_1/c", "cell": {"a": 5.485, "b": 5.703, "c": 9.495, "beta": 124.34}, "sites": [["Ca", "4e", 0.2318, 0.0575, 0.7493], ["Ru", "2a", 0, 0, 0], ["Sb", "2d", 0.5, 0, 0.5], ["O", "4e", 0.1467, 0.1948, 0.4481], ["O", "4e", 0.2496, 0.7053, 0.4439], ["O", "4e", 0.3568, 0.0384, 0.2514]]}}, "notes_on_the_results": {"notes": ["Through its 8 O, Ca shares faces with 1 Ru and 1 Sb, edges with 4 Ca, 2 Ru and 2 Sb, and corners with 6 Ca, 1 Ru and 1 Sb. Through its 6 O, Ru shares faces with 2 Ca, edges with 4 Ca, and corners with 2 Ca and 6 Sb. Through its 6 O, Sb shares faces with 2 Ca, edges with 4 Ca, and corners with 2 Ca and 6 Ru.", "Without a U, the gap in r²SCAN of a compound with moments on an open d shell can be several times too narrow."]}, "run_times": {"relaxation_and_ground_state": ["The learned potential PET-MAD, first guess at the structure, which DFT may not use (20 atoms): 11 s on 4 vCPUs (AMD EPYC).", "r²SCAN single point, 2 runs (20 atoms): 16 s (90 k-points, light settings) and 22 s (36 k-points, spin-polarised) on 4 vCPUs (AMD EPYC).", "r²SCAN single point, 14 runs (spin-polarised): from 9 s (20 atoms, 90 k-points, light settings) to 49 s (40 atoms, 96 k-points) on 16 vCPUs (AMD EPYC), summing to 4.9 min.", "r²SCAN relaxation (20 atoms, 90 k-points, spin-polarised, 7 steps): 34 s on 16 vCPUs (AMD EPYC).", "r²SCAN single point with band energies, 4 runs (40 atoms, spin-polarised): from 31 s (32 k-points, bands at 15 k-points) to 1.9 min (96 k-points, bands at 114 k-points) on 16 vCPUs (AMD EPYC), summing to 4.6 min.", "r²SCAN+SOC single point with band energies (40 atoms, 32 k-points, bands at 15 k-points): 1.8 min on 16 vCPUs (AMD EPYC).", "Together these used 3.2 vCPU-hours."]}}